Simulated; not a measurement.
{"formula": "Tl4SiS4", "space_group": "Cc", "property": "band gap under pressure", "method": {"name": "r²SCAN+rVV10, from cells of slightly less and more volume with the shape and atoms relaxed, at 0 K", "program": "dft", "known_error": "In our tests of r²SCAN on nine mostly stiff crystals without moments, the gap's dE/d ln V was on average 1.0 eV from the measured one and its dE/dP 7 meV per GPa, though a soft crystal's error per GPa can be many times that."}, "notes": ["The slopes leave out spin–orbit coupling, which can change them.", "The remaining notes are on the crystal's structure and ground state.", "The gap in r²SCAN+rVV10 is typically 20 to 30% too narrow, by our tests.", "With spin–orbit coupling a gap in r²SCAN+rVV10 is usually too narrow, so it needn't be nearer the real one than the gap without."], "structure": {"cell": {"a": 12.526, "b": 11.184, "c": 7.513, "beta": 112.79}, "sites": [["Tl", "4a", 0, -0.0022, 0], ["Tl", "4a", 0.0902, 0.2909, 0.4738], ["Tl", "4a", 0.1625, 0.374, 0.9953], ["Tl", "4a", 0.2967, 0.1133, 0.9042], ["Si", "4a", 0.3731, 0.2102, 0.4487], ["S", "4a", 0.2066, 0.1475, 0.2644], ["S", "4a", 0.3523, 0.3484, 0.6271], ["S", "4a", 0.456, 0.2779, 0.2709], ["S", "4a", 0.4693, 0.0641, 0.6211]], "relaxed_in": "r²SCAN+rVV10", "starting_structure": "a calculated one from the Materials Project"}, "values": {"gap_slope_with_pressure_meV_per_GPa": -49.2, "gap_slope_with_log_volume_eV": 1.12, "least_direct_gap_slope_with_log_volume_eV": 3.05, "hydrostatic_bulk_modulus_GPa": 22.7}, "ground_state": {"method": "r²SCAN+rVV10", "program": "dft", "energy_above_hull_meV_per_atom": 0, "band_gap_eV": 2.11, "band_gap_with_spin_orbit_eV": 1.84, "magnetic_order": "none"}, "notes_on_the_results": {"notes": ["With 2% less and more volume (steps of 0.02 in ln V), and the shape and atoms relaxed, the pressure changes by +0.48 and −0.42 GPa, which is a bulk modulus of 22.7 GPa. Each 1% of volume changes a by 0.33%, b by 0.41% and c by 0.36%, and the angles too.", "The r²SCAN+rVV10 gap changes by −21 meV when squeezed and by +24 meV when stretched, so dE/d ln V is 1.12 eV and dE/dP is −49.2 meV per GPa.", "The least direct gap changes by −62 meV when squeezed and by +60 meV when stretched, so its dE/d ln V is 3.05 eV and its dE/dP is −134.5 meV per GPa."]}, "run_times": {"this_property": ["r²SCAN+rVV10 relaxation in a fixed cell, 9 runs (18 atoms, 80 k-points): from 19 s (1 step) to 60 s (5 steps) on 16 vCPUs (AMD EPYC), summing to 6.0 min.", "r²SCAN+rVV10 single point with band energies, 3 runs (18 atoms, 24 k-points, bands at 43 k-points): 17 s each on 16 vCPUs (AMD EPYC), summing to 51 s.", "Together these used 1.8 vCPU-hours."]}}